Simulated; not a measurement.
{"formula": "SrSn2Te4", "space_group": "Cmcm", "property": "relaxed structure and formation energy", "method": {"name": "r²SCAN+rVV10", "program": "dft"}, "notes": ["A learned potential took the relaxation's first steps, and DFT finished it. No distortion of lower symmetry was looked for, except any that an order of spins or orbitals brings, so the crystal may be unstable against one.", "The values with spin–orbit coupling rest on a further run, with no atom moved. All the others leave it out.", "The hull is built from a list of measured and predicted phases of these elements, in the same method. Most of those were relaxed by a learned potential and then loosely by DFT, which in a few left the potential's cell as it was.", "A label such as Te1 counts that element's sites, in the structure's order.", "The formation energy is relative to fcc Sr (ferromagnetic in r²SCAN+rVV10, unlike the real metal; the moments lower that metal by about 8 meV per Sr atom), grey Sn and trigonal Te.", "Our list of phases has no other structure of this formula, so none was compared."], "caution": "Some of these results are doubtful; see the notes after them.", "values": {"formation_energy_eV_per_atom": -0.676, "energy_above_hull_meV_per_atom": 75, "cohesive_energy_eV_per_atom": 3.37, "band_gap_eV": 0.0, "states_at_fermi_level_per_eV_per_atom": 0.05, "unenhanced_sommerfeld_coefficient_mJ_per_K2_per_mol_of_atoms": 0.13, "density_g_per_cm3": 5.93, "volume_Å3_per_atom": 33.42, "magnetic_order": "none", "formation_energy_with_spin_orbit_eV_per_atom": -0.668, "band_gap_with_spin_orbit_eV": 0.0, "states_at_fermi_level_with_spin_orbit_per_eV_per_atom": 0.05, "dimensions_of_bonding": 3, "is_polar": false, "nearest_neighbours_Å": {"Sn–Te": 2.87, "Te–Te": 3.01, "Sr–Te": 3.21}, "neighbours": {"Sr": "8 Te (2 at 3.21, 4 at 3.41 and 2 at 3.73 Å)", "Sn": "6 Te at 2.87 to 3.21 Å [SnTe₆ octahedron, uneven bonds, angles 86 to 93°]", "Te1": "4 Sn at 3.16 Å and 2 Sr at 3.73 Å", "Te2": "2 Sn at 2.87 Å (132° apart) and 2 Sr at 3.21 Å", "Te3": "1 Te at 3.01 Å, 3 Sn (1 at 3.11 and 2 at 3.21 Å) and 2 Sr at 3.41 Å"}, "lowest_mixture_of_other_formulas": [{"formula": "Sn3Te4", "space_group": "R-3m", "share_of_atoms": 0.667, "formation_energy_eV_per_atom": -0.252, "structure_is_from": "Alexandria"}, {"formula": "SrTe", "space_group": "Fm-3m", "share_of_atoms": 0.286, "formation_energy_eV_per_atom": -2.04, "structure_is_from": "the Materials Project"}, {"formula": "Te", "share_of_atoms": 0.048}], "energy_above_that_mixture_meV_per_atom": 75}, "structure": {"cell": {"a": 4.537, "b": 14.917, "c": 13.828}, "sites": [["Sr", "4c", 0, 0.0935, 0.25], ["Sn", "8f", 0, 0.3635, 0.0599], ["Te", "4a", 0, 0, 0], ["Te", "4c", 0, 0.441, 0.25], ["Te", "8f", 0, 0.2694, 0.641]], "relaxed_in": "r²SCAN+rVV10", "before_relaxation": {"source": "a calculated one from the Alexandria database", "space_group": "Cmcm", "cell": {"a": 4.603, "b": 15.141, "c": 13.937}, "sites": [["Sr", "4c", 0, 0.0936, 0.25], ["Sn", "8f", 0, 0.3646, 0.0598], ["Te", "4a", 0, 0, 0], ["Te", "4c", 0, 0.4436, 0.25], ["Te", "8f", 0, 0.2672, 0.6435]]}}, "notes_on_the_results": {"notes": ["The states at the Fermi level are averaged over about 0.1 eV. Its bands overlap so little that this average may be what gives it most of them, so they and the Sommerfeld coefficient are only rough.", "Through its 8 Te, Sr shares faces with 2 Sr, edges with 10 Sn, and corners with 2 Sr and 4 Sn. Through its 6 Te, Sn shares edges with 5 Sr and 5 Sn, and corners with 2 Sr and 3 Sn (Sn–Te–Sn 132 to 180°).", "No moments survive from a start with parallel spins.", "It has no gap, as the valence and conduction bands overlap, by at least 0.06 eV.", "With spin–orbit coupling it has no gap, as the valence and conduction bands overlap by at least 0.13 eV. Without it there is none, as they overlap by at least 0.06 eV. The two overlaps come from different k-points, so a change in them needn't all be the coupling's.", "Its bands, in r²SCAN+rVV10, touch or overlap only slightly, and that functional can close a real gap."], "on_the_method": {"known_error": "On compounds with a large volume per atom in our tests, it missed measured formation enthalpies by 0.06 eV per atom and volumes by 1.7% on average. Its competing phases and elements may have used any of our builds. Put on one zero, their energies agreed within 0.13 meV per atom in nine of ten, but about one magnetic run in fifty ended in another state."}}, "run_times": {"relaxation_and_ground_state": ["The learned potential PET-MAD, first guess at the structure, which DFT may not use (14 atoms): 15 s on 4 vCPUs (AMD EPYC).", "r²SCAN+rVV10 single point, 2 runs (14 atoms): 17 s (80 k-points, light settings) and 31 s (24 k-points, spin-polarised) on 4 vCPUs (AMD EPYC).", "r²SCAN+rVV10 single point, 2 runs (14 atoms): 10 s (80 k-points, spin-polarised, light settings) and 14 s (192 k-points) on 16 vCPUs (AMD EPYC).", "r²SCAN+rVV10 relaxation (14 atoms, 96 k-points, 9 steps): 29 s on 16 vCPUs (AMD EPYC).", "r²SCAN+rVV10 single point with band energies, 3 runs (14 atoms, 96 k-points): from 14 s (bands at 25 k-points) to 28 s (bands at 118 k-points) on 16 vCPUs (AMD EPYC), summing to 57 s.", "r²SCAN+rVV10 single point with density of states (14 atoms, 81 k-points, 648-point k-mesh for the density of states): 20 s on 16 vCPUs (AMD EPYC).", "r²SCAN+rVV10+SOC single point with density of states (14 atoms, 81 k-points, 648-point k-mesh for the density of states): 8.1 min on 16 vCPUs (AMD EPYC).", "r²SCAN+rVV10+SOC single point with band energies (14 atoms, 81 k-points, bands at 13 k-points): 30 s on 16 vCPUs (AMD EPYC).", "Together these used 2.9 vCPU-hours."]}}